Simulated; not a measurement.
{"material": "amorphous HfO₂", "defect": "Mn in place of Hf", "method": "These results are calculated by density functional theory, in the hybrid HSE06 unless a key names another functional. The film is modelled by 6 periodic cells, with no surface, which were chosen from 12 for a low energy and a wide gap. First the learned potential PET-MAD-S 1.6 quenched them from the melt at about 70 K/ps, with springs to keep hot anions from pairing. r²SCAN then aged each by keeping whichever of over 100 local disturbances lowered it, and r²SCAN+rVV10 relaxed it to zero stress. Plain r²SCAN then relaxed its atoms once more. Each site is a random Hf atom of a cell. The film only relaxes about the defect, and isn't melted or annealed with it, so an impurity that was there during growth may be bonded otherwise. Our plane-wave PAW DFT code relaxed each charge at fixed volume and spin, first in r²SCAN (500 eV) from distorted starts and from the neighbouring charges' structures, and then in HSE06 (450 eV) from the best of those, at Γ. Spin–orbit coupling and zero-point motion are left out. Charged cells have Kumagai and Oba's correction, and vertical levels that of Gake et al., both in our own code, with the film's dielectric constants from perturbation theory in r²SCAN, at Γ in one to three of its cells.", "known_error": "In our tests, mostly on vacancies, H and main-group guests in oxides and nitrides, a site's thermodynamic level in HSE06 moved by 0.05 eV in VASP at the same structures (root mean square), by 0.2 in a cell four times as large, and by 0.2 with 60% more starts, which moved a mean of six sites by 0.1. Most hardly moved, and a few by 1 eV or more. Those starts moved HSE06's vertical levels by 0.4 eV, and formation energies in both HSE06 and r²SCAN by 0.2, apart from two sites in Si₃N₄. Where we compared them, HSE06's gaps of such cells lay from about 1.5 eV under measured ones (SiO₂ and AlN) to about 1 over (Nb₂O₅), so whether a level near an edge is in a real film's gap isn't settled.", "check_against_measurements": "In HSE06, eleven vertical levels in amorphous oxides were 0.9 eV from measured absorption, photoemission and detrapping energies (root mean square), which misses our bar of 0.6, though an absorption also has the attraction that these leave out. The error in a change was 1.2 eV, against 2.1 for predicting none. HSE06's thermodynamic levels in two silicate glasses failed against redox potentials in melts: under 80% of pairs were in order, and changes were worse than predicting none. A melt compensates each charge and these cells don't, and the errors follow the defect's charge, by about 1 eV for each unit.", "definitions": "A level is the Fermi level at which two relaxed charges are equal in energy, whatever barrier lies between them. A vertical level keeps the atoms of its first charge, and has no attraction between electron and hole. Each method's edges are its own highest filled and lowest empty levels of the same cell with nothing added. They can be tail states, and they and the film's own traps can lie on the miscoordinated atoms that a fast quench leaves. U is the level at which a charge gains an electron less that at which it loses one. It is given only at sites where every carrier is on or beside the defect, and the spin on the Mn changes in both steps with no bond between anions made or broken, so its mean needn't be the difference of the mean levels. A carrier counts as spread if under about half of it lies in a sphere of 15 atoms' volume. So small a cell can't hold a shallow, hydrogen-like state. A state with no unpaired electron is spin-restricted. Each method has its own state of each charge, which is the lowest that it found, except that one with a spread carrier has to be 0.7 eV lower to count, and one with a carrier trapped elsewhere 0.5 eV. Charges that weren't tried can be lower, as the film itself can trap further carriers. A bond is any contact within 0.45 Å of the covalent radii's sum that no third atom bridges at over 80°. Formation energies have the Fermi level at the method's own valence edge, and exchange atoms with δ-Mn and hcp Hf. They leave out what the glass itself gained, where undoing the defect shows a gain. If the Mn held all the change, its formal valence would be the charge plus 4. An atom's spin or share is that in its Voronoi cell.", "charges_tried": ["+1", "0", "−1", "−2"], "site": "1 of 6", "place_angstrom": [9.15, 10.54, 5.29], "bonds_of_the_Hf_that_was_there_in_r2scan": "O at 1.93, O at 2.08, O at 2.08, O at 2.10, O at 2.12, O at 2.20 Å", "the_host_cells_atoms_by_number_of_bonds_in_r2scan": {"Hf": {"6": 14, "7": 14, "8": 8}, "O": {"2": 1, "3": 41, "4": 29, "5": 1}}, "structure_before_relaxing_made_from_the_r2scan_host": {"lattice_angstrom": [[10.566, 0.143, -0.157], [0.142, 10.863, -0.103], [-0.16, -0.101, 11.085]], "positions_angstrom": {"Hf1": [2.83, 9.88, 4.2], "Hf2": [1.1, 7.46, 5.82], "Hf3": [1.39, 3.92, 6.67], "Hf4": [3.85, 0.9, 6.82], "Hf5": [7.63, 8.93, 0.02], "Hf6": [0.51, 0.97, 2.54], "Hf7": [5.43, 5.91, 0.82], "Hf8": [6.88, 2.79, 9.57], "Hf9": [0.2, 3.37, 9.79], "Hf10": [7.76, 5.95, 9.0], "Hf11": [4.7, 8.28, 9.58], "Hf12": [6.27, 1.46, 5.02], "Hf13": [2.4, 4.17, 1.29], "Hf14": [4.3, 10.54, 1.34], "Hf15": [9.91, 8.02, 3.05], "Hf16": [3.37, 2.3, 9.87], "Hf17": [4.66, 7.24, 6.59], "Hf18": [7.89, 0.35, 2.36], "Hf19": [9.37, 0.56, 10.02], "Hf20": [6.86, 10.21, 8.13], "Hf21": [10.09, 8.23, 8.78], "Hf22": [8.76, 3.55, 6.16], "Hf23": [6.33, 8.5, 3.11], "Hf24": [0.06, 4.59, 3.46], "Hf25": [2.98, 2.38, 4.25], "Hf26": [1.3, 10.69, 7.79], "Hf27": [5.25, 2.62, 1.64], "Hf28": [8.43, 3.65, 1.19], "Hf29": [0.07, 6.25, 0.44], "Hf30": [7.87, 7.48, 5.91], "Hf31": [2.57, 5.91, 9.0], "Hf32": [5.49, 4.24, 6.86], "Hf33": [1.37, 9.25, 11.39], "Hf34": [6.95, 5.21, 3.91], "Hf35": [3.57, 5.76, 3.68], "O36": [3.37, 9.23, 10.92], "O37": [9.57, 8.49, 5.09], "O38": [4.22, 0.54, 4.81], "O39": [8.63, 4.25, 3.15], "O40": [2.27, 2.12, 6.36], "O41": [9.65, 5.28, 9.69], "O42": [1.65, 5.54, 2.61], "O43": [7.63, 1.1, 8.89], "O44": [7.4, 4.0, 7.93], "O45": [3.64, 5.94, 1.58], "O46": [0.39, 12.24, 8.94], "O47": [6.81, 3.52, 5.24], "O48": [5.11, 5.43, 5.17], "O49": [10.19, 3.73, 7.6], "O50": [8.99, 2.66, 10.37], "O51": [10.46, 3.65, 5.08], "O52": [4.62, 2.68, 5.79], "O53": [3.1, 7.26, 5.18], "O54": [4.35, 1.15, 11.2], "O55": [5.33, 8.9, 7.7], "O56": [0.48, 11.11, 0.58], "O57": [2.15, -0.59, 2.12], "O58": [1.9, 2.61, -0.04], "O59": [2.14, 3.74, 8.69], "O60": [1.23, 8.68, 4.12], "O61": [7.28, 10.46, 4.15], "O62": [7.04, 4.73, 10.56], "O63": [3.84, 1.41, 2.5], "O64": [6.16, 7.8, 1.01], "O65": [2.97, 0.69, 8.67], "O66": [1.38, 2.88, 2.81], "O67": [6.01, 9.84, 10.01], "O68": [10.43, 4.32, 0.96], "O69": [8.49, 10.78, 0.35], "O70": [8.93, 7.05, 7.67], "O71": [0.64, 8.7, 7.35], "O72": [0.51, 8.13, 1.46], "O73": [8.61, 9.6, 9.19], "O74": [5.5, 6.5, 3.01], "O75": [8.98, 7.48, 10.52], "O76": [10.68, 6.4, 4.44], "O77": [6.57, 1.85, 3.04], "O78": [4.28, 3.85, 0.23], "O79": [2.4, 4.37, 4.91], "O80": [1.57, 5.08, 10.73], "O81": [3.95, 5.31, 7.51], "O82": [3.97, 3.81, 2.96], "O83": [7.83, 7.12, 3.82], "O84": [8.25, 5.44, 5.61], "O85": [5.99, 8.08, 5.23], "O86": [9.84, 10.76, 3.3], "O87": [0.06, 11.17, 6.43], "O88": [6.11, -0.6, 1.78], "O89": [9.62, 6.34, 2.04], "O90": [6.39, 6.3, 7.3], "O91": [4.21, 6.37, 10.19], "O92": [3.28, 7.69, 8.19], "O93": [6.61, 7.43, 9.67], "O94": [6.91, 2.36, 0.45], "O95": [5.85, 0.65, 6.95], "O96": [9.22, 1.97, 2.02], "O97": [1.09, 7.4, 10.07], "O98": [8.2, 1.56, 5.74], "O99": [6.47, 4.42, 1.95], "O100": [8.0, 9.49, 6.66], "O101": [0.52, 9.84, 9.56], "O102": [8.29, 8.94, 2.13], "O103": [1.32, 5.94, 7.26], "O104": [1.69, 0.76, 4.18], "O105": [2.78, 10.13, 6.31], "O106": [4.37, 9.18, 3.05], "O107": [5.03, 2.86, 8.65], "Mn108": [9.15, 10.54, 5.29]}}, "gap_in_hse06_ev": 5.63, "gap_in_r2scan_ev": 4.49, "levels": [{"charges": "+1/0", "above_valence_edge_in_hse06_ev": 0.95, "below_conduction_edge_in_hse06_ev": 4.69, "above_valence_edge_in_r2scan_ev": 0.32, "notes_on_hse06": ["Here the spin changes on the atoms beside the Mn, and hardly on the Mn itself."]}, {"charges": "0/−1", "above_valence_edge_in_hse06_ev": 2.04, "below_conduction_edge_in_hse06_ev": 3.59, "above_valence_edge_in_r2scan_ev": 1.83}, {"charges": "−1/−2", "above_valence_edge_in_hse06_ev": 3.56, "below_conduction_edge_in_hse06_ev": 2.08, "above_valence_edge_in_r2scan_ev": 3.09}], "vertical_levels": [{"from_charge": "+1", "to_charge": "0", "above_valence_edge_in_hse06_ev": 2.26, "below_conduction_edge_in_hse06_ev": 3.38}, {"from_charge": "0", "to_charge": "+1", "above_valence_edge_in_hse06_ev": -0.09, "below_conduction_edge_in_hse06_ev": 5.73, "notes_on_hse06": ["Here it lies within the valence band."]}, {"from_charge": "0", "to_charge": "−1", "above_valence_edge_in_hse06_ev": 3.64, "below_conduction_edge_in_hse06_ev": 1.99}, {"from_charge": "−1", "to_charge": "0", "above_valence_edge_in_hse06_ev": 0.63, "below_conduction_edge_in_hse06_ev": 5.0}, {"from_charge": "−1", "to_charge": "−2", "above_valence_edge_in_hse06_ev": 5.19, "below_conduction_edge_in_hse06_ev": 0.45}, {"from_charge": "−2", "to_charge": "−1", "above_valence_edge_in_hse06_ev": 2.0, "below_conduction_edge_in_hse06_ev": 3.64}], "u_by_charge_in_hse06_ev": {"−1": 1.52}, "states_in_hse06": [{"charge": "+1", "unpaired_electrons": 2, "carriers": "on or beside the defect", "lowest_of_the_charges_tried_at_fermi_levels": "below 0.95 eV", "formation_energy_in_r2scan_ev": 5.26, "correction_included_in_hse06_ev": -0.12, "bonds_of_the_added_Mn": "O at 1.82, O at 1.85, O at 1.85, O at 1.89, O at 1.94, O at 2.05 Å", "atoms_with_most_spin": [{"atom": "Mn108", "spin": 2.88}, {"atom": "O87", "spin": -0.75, "from_the_added_atom_angstrom": 1.8, "bonds": "Mn at 1.82, Hf at 2.07 Å"}, {"atom": "O71", "spin": -0.14, "from_the_added_atom_angstrom": 3.3, "bonds": "Hf at 2.03, Hf at 2.07, Hf at 2.15 Å"}], "other_minima": [{"uncorrected_energy_over_this_in_hse06_ev": 0.11, "unpaired_electrons": 4}], "unpaired_electrons_tried_in_either_method": [0, 2, 4], "starts": {"HSE06": 2, "r²SCAN": 16}, "largest_force_ev_per_angstrom": 0.024, "relaxed_positions_of_atoms_that_moved_over_0.15_angstrom": {"O37": [9.4, 8.67, 4.98], "O46": [0.32, 12.24, 8.79], "O87": [-0.18, 10.72, 6.33], "O98": [8.29, 1.43, 5.65], "Mn108": [8.91, 10.44, 5.19]}}, {"charge": "0", "unpaired_electrons": 3, "carriers": "on or beside the defect", "lowest_of_the_charges_tried_at_fermi_levels": "above 0.95 eV and below 2.04 eV", "formation_energy_in_r2scan_ev": 5.58, "bonds_of_the_added_Mn": "O at 1.77, O at 1.87, O at 1.89, O at 1.93, O at 2.00, O at 2.08 Å", "atoms_with_most_spin": [{"atom": "Mn108", "spin": 2.87}], "unpaired_electrons_tried_in_either_method": [1, 3], "starts": {"HSE06": 1, "r²SCAN": 10}, "largest_force_ev_per_angstrom": 0.012, "relaxed_positions_of_atoms_that_moved_over_0.15_angstrom": {"Hf26": [1.18, 10.71, 7.67], "O37": [9.48, 8.7, 5.02], "O87": [-0.15, 10.9, 6.3], "O98": [8.24, 1.46, 5.63], "O100": [8.05, 9.63, 6.59], "Mn108": [8.99, 10.51, 5.24]}}, {"charge": "−1", "unpaired_electrons": 4, "carriers": "on or beside the defect", "lowest_of_the_charges_tried_at_fermi_levels": "above 2.04 eV and below 3.56 eV", "formation_energy_in_r2scan_ev": 7.41, "correction_included_in_hse06_ev": 0.29, "bonds_of_the_added_Mn": "O at 1.80, O at 1.93, O at 1.99, O at 2.02, O at 2.16, O at 2.45 Å", "atoms_with_most_spin": [{"atom": "Mn108", "spin": 3.73}], "unpaired_electrons_tried_in_either_method": [0, 2, 4], "starts": {"HSE06": 1, "r²SCAN": 14}, "largest_force_ev_per_angstrom": 0.039, "relaxed_positions_of_atoms_that_moved_over_0.15_angstrom": {"Hf15": [9.95, 8.19, 3.07], "O37": [9.53, 8.68, 5.07], "O86": [9.94, 10.6, 3.06], "O87": [-0.08, 11.0, 6.36], "O100": [7.94, 9.38, 6.77]}}, {"charge": "−2", "unpaired_electrons": 5, "carriers": "on or beside the defect", "lowest_of_the_charges_tried_at_fermi_levels": "above 3.56 eV", "formation_energy_in_r2scan_ev": 10.51, "correction_included_in_hse06_ev": 0.76, "bonds_of_the_added_Mn": "O at 1.95, O at 2.14, O at 2.15, O at 2.17, O at 2.36, O at 2.36 Å", "atoms_with_most_spin": [{"atom": "Mn108", "spin": 4.59}], "unpaired_electrons_tried_in_either_method": [1, 3, 5], "starts": {"HSE06": 1, "r²SCAN": 12}, "largest_force_ev_per_angstrom": 0.025, "relaxed_positions_of_atoms_that_moved_over_0.15_angstrom": {"O86": [9.9, 10.6, 3.12], "O100": [7.96, 9.36, 6.75]}}]}